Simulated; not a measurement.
{"formula": "Sb2Se3", "space_group": "Pnma", "property": "a dopant's or impurity's charge states, levels and formation energy", "of": {"defect": "Cd on Sb's site", "site": ["Sb", "4c", 0.0304, 0.25, 0.171]}, "series": ["Guests on Sb's site in Sb2Se3 (Pnma)", "Cd on Sb's site in different crystals"], "results": {"r²SCAN+rVV10": {"method": {"name": "r²SCAN+rVV10 supercell at one k-point, searched from several starting structures in PBEsol, corrected for its size, and set against HSE06's band edges, with the energies of the states that are stable or nearly so from a larger supercell of 120 atoms at four k-points", "program": "VASP 6.6.1 for the supercells and the alignment of the band edges, and our DFT code for the host's permittivities, gap in HSE06 and competing phases, with our own scripts for the search, the relaxations and the size correction", "known_error": "As it's run here, 23 levels of single acceptors were 0.20 eV from measured ones on average, or 48% of their mean depth, and mostly too deep. It gave no value for 1 more, which may be the harder ones. The tests of the method as it's run here weren't blind: the calculation, and our rules for which values count, were refined after results on those cases had been seen, though nothing was fitted to them. With earlier builds and no larger supercell, a blind test missed our pass mark on 15 acceptors, whose depths were 0.20 eV from measured ones on average (75% of the mean depth), and mostly too large. Formation energies were checked only for 8 interstitial 3d metals in Si, and were 0.43 eV (16%) from measured ones on average, and mostly too low.", "formation_energies": "They are VASP's, all lowered by 0.02 eV, which is our DFT code's difference from it on single points at a charge of −1, each with its own elements. That is because VASP's PAW files here are lighter."}, "values": {"host_band_gap_in_HSE06_eV": 1.41, "stable_charges": [1, -1], "transition_levels": [{"charges": "+1/-1", "above_valence_band_eV": 0.31, "below_conduction_band_eV": 1.1}], "formation_energy_with_fermi_level_at_valence_band_top_eV": {"+1": 0.42, "-1": 1.04}, "formation_energy_with_fermi_level_in_mid_gap_eV": 0.33, "growth_for_these_energies": {"favours_the_defect": "most", "chemical_potentials_from_elements_at_0_K_eV": {"Cd": -1.45, "Sb": -0.71}, "in_equilibrium_with": ["solid SbSe₂ (structure by analogy)", "solid CdSe from the Materials Project"]}}, "bader_charges": {"method": "Bader's partition of r²SCAN+rVV10's density in our DFT code, on VASP's structures and spins, in units of e. They are usually much smaller than formal charges.", "by_the_cell's_charge": {"+1": {"guest": 0.84, "atom_that_it_replaces": 1.01, "nearest_neighbours": [{"element": "Se", "count": 4, "mean_charge": -0.62, "in_the_perfect_crystal": -0.69}]}, "−1": {"guest": 0.81, "atom_that_it_replaces": 1.01, "nearest_neighbours": [{"element": "Se", "count": 4, "mean_charge": -0.72, "in_the_perfect_crystal": -0.67}]}}}, "second_code": {"method": "Our DFT code repeated the stable states in r²SCAN+rVV10 as single points on VASP's structures and spins, with its own PAW files and its own energies of the elements. It then searched each for a lower electronic state, with the spin free and the atoms held. The structures, the band edges, any change in a larger supercell and any hydrogen-like estimate are taken from the first calculation, so those aren't checked.", "levels_above_valence_band": {"(+1/−1)": {"VASP_eV": 0.31, "dft_eV": 0.32, "difference_as_percent_of_the_gap": 0.8}}, "formation_energy_from_the_elements_in_mid_gap": {"VASP_eV": -0.38, "dft_eV": -0.4, "difference_as_percent": -4.7}, "search_by_charge": {"+1": "It found no state more than 0.05 eV lower.", "−1": "It found no state more than 0.05 eV lower."}}}, "HSE06": {"method": {"name": "HSE06 supercell at one k-point, with the atoms relaxed from where r²SCAN+rVV10 left them after a search in PBEsol, and corrected for its size, with r²SCAN+rVV10's changes of energy in a larger supercell of 120 atoms at four k-points", "program": "Our DFT code, after the semilocal runs in VASP 6.6.1, with our own scripts for the search, the relaxations and the size correction", "known_error": "As it's run here, 22 levels of single acceptors were 0.12 eV from measured ones on average, or 29% of their mean depth. It gave no value for 2 more, which may be the harder ones. The tests of the method as it's run here weren't blind: the calculation, and our rules for which values count, were refined after results on those cases had been seen, though nothing was fitted to them."}, "values": {"host_band_gap_eV": 1.44, "stable_charges": [1, -1], "transition_levels": [{"charges": "+1/-1", "above_valence_band_eV": 0.36, "below_conduction_band_eV": 1.08}]}}, "DD-RSH-CAM": {"method": {"name": "DD-RSH-CAM supercell at one k-point, with the atoms relaxed from where r²SCAN+rVV10 left them after a search in PBEsol, and corrected for its size, with r²SCAN+rVV10's changes of energy in a larger supercell of 120 atoms at four k-points", "program": "Our DFT code, after the semilocal runs in VASP 6.6.1, with our own scripts for the search, the relaxations and the size correction", "known_error": "As it's run here, 20 levels of single acceptors were 0.53 eV from measured ones on average, or 122% of their mean depth, and mostly too deep. We count that as a miss. It gave no value for 4 more, which may be the harder ones. The tests of the method as it's run here weren't blind: the calculation, and our rules for which values count, were refined after results on those cases had been seen, though nothing was fitted to them."}, "values": {"host_band_gap_eV": 1.37, "stable_charges": [1, -1], "transition_levels": [{"charges": "+1/-1", "above_valence_band_eV": 0.33, "below_conduction_band_eV": 1.05}]}}}, "agreement": "The functionals r²SCAN+rVV10, HSE06 and DD-RSH-CAM agree that this defect can turn positive (a donor level) or negative (an acceptor level), and that it is stable at a charge of +1 and −1. A level counts here however deep it is, and needn't dope the crystal. The one level that can be compared is (+1/−1): r²SCAN+rVV10, HSE06 and DD-RSH-CAM put it 22%, 25% and 24% of the way up their gaps, and differ by 3% of the gap. These results aren't independent: the hybrids start from r²SCAN+rVV10's structures and spins, or from each other's, and try no other charge, and r²SCAN+rVV10 takes HSE06's band edges.", "formation_energy_from_the_elements_in_mid_gap": {"about": "The guest comes from its element at 0 K, and any atom that it replaces returns to its own, so no compound limits their chemical potentials. The Fermi level is in the middle of HSE06's gap, and each method has its own lowest charge there. The elements have r²SCAN's structures and magnetic orders in each method, but for weak moments and moves worth under 0.05 eV, and any change that r²SCAN found in a larger supercell is added in each. Unless it's noted otherwise, the r²SCAN and rev-vdW-DF2 values are VASP's, shifted by our DFT code's difference from it on single points in r²SCAN. The HSE06 value comes from the same code and supercells as its levels, with no dispersion forces. The rev-vdW-DF2 value comes from single points in VASP on r²SCAN's structures and spins, at each charge within 0.5 eV of the lowest in r²SCAN. HSE06's and rev-vdW-DF2's formation energies haven't been checked against measurements.", "r²SCAN+rVV10": {"program": "VASP, shifted towards our DFT code", "charge": -1, "energy_eV": -0.4}, "HSE06": {"program": "our DFT code", "charge": -1, "energy_eV": -0.42, "by_charge_with_fermi_level_at_valence_band_top_eV": {"+1": -0.43, "−1": 0.3}}, "rev-vdW-DF2": {"program": "VASP, shifted towards our DFT code", "charge": -1, "energy_eV": -0.14}, "agreement": {"on_the_sign": "they agree", "spread_eV": 0.28, "spread_as_percent_of_the_mean_size": 87}}, "explaining_quantities": {"about": "These are for the first supercell, and the charges that came out stable, except those whose energy is only an estimate. Each functional relaxes from the last one's structure, and stops once it's predicted to gain under 8 meV more (16 in r²SCAN, after its first step), so distances may be a few hundredths of an Å off its own minimum, or still the last one's. One k-point can split bonds that should be equal, by as much as 6% for a soft centre in a narrow gap, and so a splitting of that size doesn't show a real distortion. A guest's move off its site may be false too. Orbitals are Kohn–Sham ones at the supercell's one k-point, which misses the band edges, and count from that functional's own valence-band top with no correction for the cell's charge, so they aren't transition levels. The nearest atoms needn't all be bonded.", "host_band_edges_on_r²SCAN+rVV10's_structure_with_the_mean_potentials_aligned": {"r²SCAN+rVV10": {"valence_band_top_eV": 0.0, "conduction_band_bottom_eV": 1.09}, "HSE06": {"valence_band_top_eV": -0.21, "conduction_band_bottom_eV": 1.21}}, "host_static_permittivity_in_r²SCAN_principal_values": [12.8, 101.4, 108.6], "r²SCAN+rVV10": {"moments_and_shares": "within VASP's atomic spheres", "nearest_atoms_of_the_replaced_atom_Å": {"Se": [2.67, 2.68, 2.69, 3.2, 3.22, 3.25]}, "by_charge": {"+1": {"nearest_atoms_Å": {"Se": [2.68, 2.7, 2.7, 2.75, 3.36, 3.53]}, "guest_off_its_site_Å": 0.79, "largest_move_of_a_host_atom_Å": 1.04, "the_cell's_moment_μB": 0, "highest_filled_orbital": {"eV": -0.09, "percent_on_the_guest": 0}, "lowest_empty_orbital": {"eV": 1.07, "percent_on_the_guest": 1}}, "-1": {"nearest_atoms_Å": {"Se": [2.67, 2.69, 2.7, 2.76, 3.79, 3.8]}, "guest_off_its_site_Å": 0.63, "largest_move_of_a_host_atom_Å": 0.38, "the_cell's_moment_μB": 0, "highest_filled_orbital": {"eV": -0.06, "percent_on_the_guest": 0}, "lowest_empty_orbital": {"eV": 1.4, "percent_on_the_guest": 0}}}}, "HSE06": {"moments_and_shares": "Hirshfeld's and Voronoi's, in our DFT code", "nearest_atoms_of_the_replaced_atom_Å": {"Se": [2.64, 2.66, 2.67, 3.21, 3.25, 3.26]}, "by_charge": {"+1": {"nearest_atoms_Å": {"Se": [2.66, 2.7, 2.72, 2.72, 3.4, 3.53]}, "guest_off_its_site_Å": 0.8, "largest_move_of_a_host_atom_Å": 1.08, "the_cell's_moment_μB": 0, "highest_filled_orbital": {"eV": -0.09, "percent_on_the_guest": 0}, "lowest_empty_orbital": {"eV": 1.55, "percent_on_the_guest": 1}}, "-1": {"nearest_atoms_Å": {"Se": [2.67, 2.68, 2.69, 2.79, 3.81, 3.82]}, "guest_off_its_site_Å": 0.62, "largest_move_of_a_host_atom_Å": 0.37, "the_cell's_moment_μB": 0, "highest_filled_orbital": {"eV": -0.07, "percent_on_the_guest": 1}, "lowest_empty_orbital": {"eV": 1.79, "percent_on_the_guest": 0}}}}, "DD-RSH-CAM": {"moments_and_shares": "Hirshfeld's and Voronoi's, in our DFT code", "nearest_atoms_of_the_replaced_atom_Å": {"Se": [2.66, 2.67, 2.68, 3.21, 3.25, 3.25]}, "by_charge": {"+1": {"nearest_atoms_Å": {"Se": [2.68, 2.72, 2.73, 2.75, 3.36, 3.54]}, "guest_off_its_site_Å": 0.8, "largest_move_of_a_host_atom_Å": 1.08, "the_cell's_moment_μB": 0, "highest_filled_orbital": {"eV": -0.1, "percent_on_the_guest": 0}, "lowest_empty_orbital": {"eV": 1.49, "percent_on_the_guest": 1}}, "-1": {"nearest_atoms_Å": {"Se": [2.68, 2.7, 2.71, 2.79, 3.79, 3.8]}, "guest_off_its_site_Å": 0.61, "largest_move_of_a_host_atom_Å": 0.38, "the_cell's_moment_μB": 0, "highest_filled_orbital": {"eV": -0.08, "percent_on_the_guest": 0}, "lowest_empty_orbital": {"eV": 1.71, "percent_on_the_guest": 0}}}}}, "structure": {"host": {"relaxed_in": "r²SCAN+rVV10", "relaxed_by": "our DFT code", "cell": {"a": 12.011, "b": 3.989, "c": 11.609}, "sites": [["Sb", "4c", 0.0304, 0.25, 0.171], ["Sb", "4c", 0.3552, 0.25, 0.9615], ["Se", "4c", 0.0531, 0.25, 0.6286], ["Se", "4c", 0.2104, 0.25, 0.3061], ["Se", "4c", 0.3721, 0.25, 0.5542]], "starting_structure": "a measured one from the Crystallography Open Database"}, "defect_in_r²SCAN+rVV10": {"supercell_vectors_Å": [[0.0, 0.0, -11.609], [0.0, -11.966, 0.0], [-12.011, 0.0, 0.0]], "the_16_nearest_atoms_from_the_guest_by_charge_Å": {"+1": [["Se", 1.85, 1.92, -0.19], ["Se", -0.5, -1.29, 2.31], ["Se", -1.34, 0.44, -2.31], ["Se", 1.73, -1.81, -1.13], ["Se", -3.27, 0.56, 0.54], ["Se", 2.91, 0.95, 1.75], ["Sb", 0.48, -3.67, 0.14], ["Se", -0.43, 2.52, 2.77], ["Sb", -0.09, -1.53, -3.59], ["Sb", 1.82, -1.45, 3.41], ["Se", -1.37, -3.51, -2.27], ["Sb", 0.53, 4.36, 0.65], ["Sb", -4.1, -1.43, -1.25], ["Sb", -0.11, 2.53, -3.86], ["Se", 2.66, -3.55, 1.82], ["Se", -3.28, -3.46, 0.56]], "-1": [["Se", 1.0, 2.28, -0.97], ["Se", 1.7, -0.01, 2.09], ["Se", 0.97, -2.31, -0.99], ["Se", -2.05, 0.02, -1.85], ["Se", -1.39, 1.99, 2.92], ["Se", -1.39, -1.97, 2.93], ["Sb", -0.34, 3.97, 0.46], ["Sb", -0.35, -4.01, 0.44], ["Sb", -0.99, -2.01, -3.42], ["Sb", -1.02, 2.05, -3.4], ["Sb", 3.64, 0.01, -1.91], ["Se", -4.16, 0.03, 0.82], ["Sb", 1.02, 1.93, 3.88], ["Sb", 1.02, -1.96, 3.87], ["Se", 1.77, -4.0, 2.13], ["Se", 1.78, 4.01, 2.15]]}}}, "notes": {"on all the methods": ["Charges from +1 to −1 were calculated, in a supercell of 60 atoms whose images lie 11.6 Å apart. There, at one mean-value k-point, away from Γ, VASP relaxed 55 defect structures with PBEsol, and then, with r²SCAN+rVV10, the best at each charge that the defect held. A relaxation stops, often at its first step in the second functional, once it is predicted to gain under 4 meV more in the first or 8 meV in the second (16 after its first step), and that gain is counted. One that runs out of steps may have up to 50 meV left. The size correction (after Kumagai and Oba) uses a static permittivity of 13 to 109 by axis. Of the structures in PBEsol, 16 began from random distortions on the reported site, at charges of +1 and −1, and nine of these came to no usable end. Where PBEsol left other forms near the best there, the lowest few were relaxed in r²SCAN+rVV10 too. Last, one in PBEsol began from the best structure of a nearby charge. That stage found no clearly lower state that is counted. Each of two sites of Sb had its own search through the charges. The numbers here are for the site Sb1, on which the defect costs least in r²SCAN+rVV10, to within 0.05 eV, at a charge of +1.", "The levels on the other site are only for information, and are from r²SCAN+rVV10's energies in the first supercell, counted from HSE06's valence-band top. On Sb2 it costs 0.04 eV more in mid-gap, and has (+1/−1) at 0.16 eV.", "This Cd has no valence electron left to give once the defect's charge is −1, so at +1 the further holes are on the host's atoms.", "Only the nearest neighbours are listed, so longer bonds may be left out.", "An element's sites are numbered in the order in which the structure lists them.", "Every value leaves out spin–orbit coupling, which in r²SCAN+rVV10 narrows the host's gap by 0.09 eV (8%).", "The host was relaxed with its symmetry kept. On a coarser k-mesh that both codes took, VASP's gap with the supercell's PAW files differs from our DFT code's in HSE06 by −0.030 eV (−2.1%), and in DD-RSH-CAM by −0.054 eV (−4.0%). The conduction-band bottom is set by our DFT code's gap, so depths below it from VASP's cells would change by as much against VASP's own.", "DD-RSH-CAM's share of exact exchange comes from the electronic permittivity in r²SCAN, and wasn't made self-consistent. Fitted to the screening in the random-phase approximation on r²SCAN's bands, its inverse range is 1.19 Å⁻¹.", "The search can still miss a lower structure. In 91 settled defects of a random sample, twelve further random starting structures at each charge that they held lowered the least energy at some Fermi level by over 0.1 eV in 11, in r²SCAN's first supercell. The median of those falls was 0.4 eV (17% of the gap), and the largest 1.9 eV. Counting unstable charges too, 27 of 424 states fell by over 0.1 eV. This record's values include no such further random structures.", "To scale any error here, 0.1 eV is 7.1% of this crystal's gap in HSE06. The tests and other runs of ours that the methods' notes cite mostly used earlier builds of the programs."], "on r²SCAN+rVV10": ["Aligned by the mean electrostatic potential, HSE06's valence-band top lies 0.21 eV below r²SCAN+rVV10's, and its conduction-band bottom 0.12 eV above r²SCAN+rVV10's, whose gap is 1.09 eV with the supercell's settings. Unless it is said below, a deep level stays put while those edges move, so its depth changes by that edge's shift.", "With r²SCAN+rVV10, VASP also relaxed the states that are stable or nearly so in a larger supercell, of 120 atoms whose images lie 16.7 Å apart, and corrected them likewise. That changed their energies by −0.05 eV at +1 and −0.01 eV at −1. In that cell they and the perfect crystal were last relaxed with four k-points in place of one, which by itself changed their energies by up to 0.02 eV. The results include those changes, while the structures are the first cell's. Any other charge takes the change of the nearest one that was repeated. Counting from the valence-band top, the first cell alone gave (+1/−1) at 0.29 eV.", "The level (+1/−1) takes more than one electron at once (negative U), and there the charge 0 lies 0.31 eV higher by a hydrogen-like estimate.", "At a charge of −1, it has 4 Se at 2.67 to 2.76 Å, where Sb had 6 Se at 2.67 to 3.23 Å (of which 2 Se are now 3.79 Å away), and lies 0.6 Å off the site. At a charge of +1, it has 4 Se at 2.68 to 2.75 Å, where Sb had 6 Se at 2.67 to 3.23 Å (of which 2 Se are now 3.53 to 3.77 Å away), and lies 0.8 Å off the site, and one Se atom has moved 1.0 Å towards the defect's site, and two Se have formed a bond of 2.42 Å.", "With the Fermi level less than 0.37 eV below the conduction-band bottom its energy is below zero, so it would form until it had pushed the Fermi level back.", "The chemical potentials rest on energies at 0 K in r²SCAN+rVV10, by our DFT code, of the elements, the host and any competing phases, each relaxed within its symmetry and searched for lower magnetic states in small cells. Those phases were picked from lists of known and predicted crystals by earlier calculations and learned potentials' estimates, so one may have been missed. Unmeasured cells that seem to be only the host with a little of the guest weren't counted.", "The potentials depend on a compound of which our lists have no measured structure. If it isn't really so stable, the defect would usually cost less."], "on HSE06": ["Our DFT code then relaxed the perfect cell and two of the defect's structures in HSE06, on the same lattice but without dispersion forces. The perfect cell's atoms moved by up to 0.03 Å, which gained 0.14 eV, and the defect's structures were given the same moves beforehand. The valence-band top and the gap of 1.44 eV are HSE06's by our DFT code for the crystal's own cell, whose atoms were relaxed likewise, but on a k-mesh and with its symmetry kept. That widened the gap by 0.03 eV.", "At each structure's end our DFT code searched for a lower electronic state, with the net spin free. The atoms were held in that search, so it can miss a state that is lower only once they have moved. For the states that count it found none more than 0.03 eV lower.", "With r²SCAN+rVV10, VASP also relaxed the states that are stable or nearly so in a larger supercell, of 120 atoms whose images lie 16.7 Å apart, and corrected them likewise. That changed their energies by −0.05 eV at +1 and −0.01 eV at −1. In that cell they and the perfect crystal were last relaxed with four k-points in place of one, which by itself changed their energies by up to 0.02 eV. HSE06 wasn't run in that cell, and its energies at those charges are given the same changes. Any other charge takes the change of the nearest one that was repeated.", "As the Fermi level rises through the gap, the defect's charge goes from +1 to −1. (+1/−1) lies 0.36 eV above the valence-band top and 1.08 eV below the conduction-band bottom. It takes more than one electron at once (negative U), and there the charge 0 lies 0.36 eV higher by a hydrogen-like estimate.", "Counting from the valence-band top, the study from r²SCAN+rVV10's energies, in HSE06's gap of 1.41 eV on r²SCAN's structure, has (+1/−1) at 0.31 eV.", "At a charge of −1, it has 4 Se at 2.67 to 2.79 Å, where Sb had 3 Se at 2.64 to 2.67 Å, and lies 0.6 Å off the site. At a charge of +1, it has 4 Se at 2.66 to 2.72 Å, where Sb had 3 Se at 2.64 to 2.67 Å (of which 1 Se is now 3.53 Å away), and lies 0.8 Å off the site, and one Se atom has moved 1.1 Å towards the defect's site, and two Se have formed a bond of 2.39 Å.", "The defect's own relaxation in HSE06 gained 0.03 eV at +1 and 0.01 eV at −1."], "on DD-RSH-CAM": ["Our DFT code then relaxed the perfect cell and two of the defect's structures in DD-RSH-CAM, on the same lattice but without dispersion forces. The perfect cell's atoms moved by up to 0.03 Å, which gained 0.07 eV, and the defect's structures were given the same moves beforehand. The valence-band top and the gap of 1.37 eV are DD-RSH-CAM's by our DFT code for the crystal's own cell, whose atoms were relaxed likewise, but on a k-mesh and with its symmetry kept. That widened the gap by 0.02 eV. DD-RSH-CAM's share of exact exchange falls from 100% at short range to 7% at long range, which is the inverse of the crystal's electronic permittivity, and is half way between at 0.4 Å.", "At each structure's end our DFT code searched for a lower electronic state, with the net spin free. The atoms were held in that search, so it can miss a state that is lower only once they have moved. For the states that count it found none more than 0.03 eV lower.", "With r²SCAN+rVV10, VASP also relaxed the states that are stable or nearly so in a larger supercell, of 120 atoms whose images lie 16.7 Å apart, and corrected them likewise. That changed their energies by −0.05 eV at +1 and −0.01 eV at −1. In that cell they and the perfect crystal were last relaxed with four k-points in place of one, which by itself changed their energies by up to 0.02 eV. DD-RSH-CAM wasn't run in that cell, and its energies at those charges are given the same changes. Any other charge takes the change of the nearest one that was repeated.", "As the Fermi level rises through the gap, the defect's charge goes from +1 to −1. (+1/−1) lies 0.33 eV above the valence-band top and 1.05 eV below the conduction-band bottom. It takes more than one electron at once (negative U), and there the charge 0 lies 0.32 eV higher by a hydrogen-like estimate.", "Counting from the valence-band top, the study from r²SCAN+rVV10's energies, in HSE06's gap of 1.4 eV, has (+1/−1) at 0.31 eV. That puts (+1/−1) 1.10 eV below HSE06's conduction-band bottom.", "At a charge of −1, it has 4 Se at 2.68 to 2.79 Å, where Sb had 5 Se at 2.65 to 3.23 Å (of which 2 Se are now 3.79 Å away), and lies 0.6 Å off the site. At a charge of +1, it has 4 Se at 2.68 to 2.75 Å, where Sb had 5 Se at 2.65 to 3.23 Å (of which 2 Se are now 3.54 to 3.78 Å away), and lies 0.8 Å off the site, and one Se atom has moved 1.1 Å towards the defect's site, and two Se have formed a bond of 2.38 Å.", "The defect's own relaxation in DD-RSH-CAM gained 0.03 eV at +1 and 0.01 eV at −1."]}, "run_times": ["HSE06 single point, with a search for lower states, in our DFT code (60 atoms): 223 s on 8 vCPUs (AMD EPYC).", "HSE06 relaxation, with a search for lower states, in our DFT code, 3 runs (60 atoms): 258 to 1,131 s each on 8 vCPUs (AMD EPYC, Intel Xeon).", "HSE06 band edges of the host in our DFT code (20 atoms): 21 s on 16 vCPUs (AMD EPYC).", "HSE06 relaxation of the host's own cell in our DFT code (20 atoms): 90 s on 8 vCPUs (AMD EPYC).", "HSE06 band edges of the host in our DFT code (20 atoms): 42 s on 8 vCPUs (Intel Xeon).", "DD-RSH-CAM single point, with a search for lower states, in our DFT code (60 atoms): 271 s on 8 vCPUs (AMD EPYC).", "DD-RSH-CAM relaxation, with a search for lower states, in our DFT code, 3 runs (60 atoms): 269 to 1,610 s each on 8 vCPUs (AMD EPYC, Intel Xeon).", "DD-RSH-CAM band edges of the host in our DFT code (20 atoms): 33 s on 16 vCPUs (AMD EPYC).", "DD-RSH-CAM relaxation of the host's own cell in our DFT code (20 atoms): 147 s on 8 vCPUs (AMD EPYC).", "DD-RSH-CAM band edges of the host in our DFT code (20 atoms): 92 s on 8 vCPUs (AMD EPYC).", "HSE06 single point of a reference in our DFT code, 2 runs (2 atoms): 17 to 18 s each on 8 vCPUs (AMD EPYC).", "r²SCAN+rVV10 single point, with a search for lower states, in our DFT code, 3 runs (60 atoms): 60 to 104 s each on 8 vCPUs (AMD EPYC, Intel Xeon).", "r²SCAN+rVV10 single point of a reference in our DFT code, 2 runs (2 atoms): 4 to 10 s each on 8 vCPUs (AMD EPYC)."]}